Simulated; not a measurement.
{"formula": "Sc8FeAg2", "space_group": "C2/m", "property": "electric field gradients and quadrupole couplings", "method": {"name": "r²SCAN", "program": "dft", "known_error": "In our tests on 74 crystals, none a known magnet or with a U, 83 quadrupole couplings lay typically 10% from the measured ones, but small ones can be far off, and in four salts with nearly degenerate d orbitals Fe's Mössbauer splittings were mostly 1.6 to 3 times too large."}, "notes": ["The gradients are for atoms at rest. Vzz is the tensor's principal value of largest size. A coupling is the size of eQVzz/h, for the isotope's tabulated quadrupole moment Q (Stone, IAEA, INDC(NDS)-0833, 2021). A site's number counts its element's sites in the structure's order.", "The gradients are those of the magnetic state, whose order, uneven filling of the orbitals or slight distortion can give a site a gradient or an asymmetry that the structure's symmetry forbids. Where it makes a site's atoms differ, the largest is given. An NQR line leaves out the hyperfine field of that order, which would split it.", "The remaining notes are on the crystal's structure and ground state.", "r²SCAN puts the magnetic metals Cr, Fe and Co too low in energy beside many of their compounds, so one that has been made can seem unstable, most of all where that element is among its competing phases.", "r²SCAN can give a metal moments that are too large, or that the real one lacks, and can choose the wrong order."], "caution": "Some of these results are doubtful; see the notes after them.", "structure": {"cell": {"a": 15.88, "b": 4.891, "c": 6.382, "beta": 109.68}, "sites": [["Sc", "4i", 0.094, 0, 0.4246], ["Sc", "4i", 0.1577, 0, 0.957], ["Sc", "4i", 0.3055, 0, 0.7141], ["Sc", "4i", 0.475, 0, 0.205], ["Fe", "2a", 0, 0, 0], ["Ag", "4i", 0.3179, 0, 0.301]], "relaxed_in": "r²SCAN", "starting_structure": "a calculated one from the Alexandria database"}, "values": {"sites": {"Sc1": {"Vzz_1e21_V_per_m2": -2.4, "asymmetry": 0.61, "Vzz_axis": "towards a neighbouring Fe", "isotope": "45Sc", "quadrupole_coupling_size_MHz": 12.7, "highest_NQR_line_MHz": 2.62}, "Sc2": {"Vzz_1e21_V_per_m2": -2.05, "asymmetry": 0.08, "Vzz_axis": "along a (towards a neighbouring Fe)", "isotope": "45Sc", "quadrupole_coupling_size_MHz": 10.9, "highest_NQR_line_MHz": 2.33}, "Sc3": {"Vzz_1e21_V_per_m2": -0.72, "asymmetry": 0.8, "Vzz_axis": "along c (towards a neighbouring Ag)", "isotope": "45Sc", "quadrupole_coupling_size_MHz": 3.84, "highest_NQR_line_MHz": 0.767}, "Sc4": {"Vzz_1e21_V_per_m2": 1.65, "asymmetry": 0.19, "Vzz_axis": "at 88° to its shortest bond (to Ag)", "isotope": "45Sc", "quadrupole_coupling_size_MHz": 8.8, "highest_NQR_line_MHz": 1.88}, "Fe": {"Vzz_1e21_V_per_m2": -3.22, "asymmetry": 0.32}, "Ag": {"Vzz_1e21_V_per_m2": -8.05, "asymmetry": 0.26}}}, "ground_state": {"method": "r²SCAN", "program": "dft", "energy_above_hull_meV_per_atom": 29, "magnetic_order": "antiferromagnetic", "kind_of_order_is_decided_in_this_method": false}, "notes_on_the_results": {"notes": ["At Fe and Ag, a coarser mesh of k-points may change the gradient by up to a quarter, or by 0.04 × 10²¹ V/m² where it is small.", "The remaining notes are on the crystal's structure and ground state.", "The magnetic order is undecided, since the lowest states are too close to rank with confidence."]}, "run_times": {"this_property": ["r²SCAN single point with electric field gradients, 6 runs (22 atoms, spin-polarised): from 3.1 min (216 k-points) to 15 min (420 k-points) on 16 vCPUs (AMD EPYC), summing to 55 min."]}}